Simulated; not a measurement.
{"formula": "Yb6IrO12", "space_group": "R-3", "property": "electric field gradients and quadrupole couplings", "method": {"name": "r²SCAN", "program": "dft", "known_error": "These runs use the DFT code's usual PAW data, as the ground state did."}, "notes": ["The gradients are for atoms at rest. Vzz is the tensor's principal value of largest size. A coupling is the size of eQVzz/h, for the isotope's tabulated quadrupole moment Q (Stone, IAEA, INDC(NDS)-0833, 2021). A site's number counts its element's sites in the structure's order.", "Spin–orbit coupling is left out, which can move the gradients at and beside Yb and Ir. In our tests it moved some heavy elements' by next to nothing, and Bi's in Bi₂Se₃ by over half.", "The gradients are those of the magnetic state, whose order, uneven filling of the orbitals or slight distortion can give a site a gradient or an asymmetry that the structure's symmetry forbids. Where it makes a site's atoms differ, the largest is given. An NQR line leaves out the hyperfine field of that order, which would split it.", "The gradient at Ir depends on how its open d shell is filled, which spin–orbit coupling, left out here, can change. In our tests on four salts of Fe with nearly degenerate d orbitals, the splittings were mostly 1.6 to 3 times too large.", "The remaining notes are on the crystal's structure and ground state.", "r²SCAN binds trivalent Yb too weakly, by about 0.6 eV for each Yb atom beyond its usual error, and divalent YbCl₂ by 0.4, in our tests against measurement. It also puts Yb's filled 4f levels too high, which narrows the gap of a compound of divalent Yb or closes it.", "The ground state's two gaps alone don't show whether spin–orbit coupling has inverted the bands.", "Beside the open 4f shell of trivalent Ce, Eu or Yb, the gap in r²SCAN usually opens at the 4f levels, and was 4 to 8 times too narrow in our tests on five oxides.", "With spin–orbit coupling a gap in r²SCAN is usually too narrow, unless the bands are inverted, so it needn't be nearer the real one than the gap without.", "The magnetic orders were compared without spin–orbit coupling, which is strong on Ir, and can change which is lowest.", "r²SCAN can choose the wrong magnetic order, or give one to a crystal that really has none."], "caution": "Some of these results are doubtful; see the notes after them.", "values": {"sites": {"Yb": {"Vzz_1e21_V_per_m2": null}, "Ir": {"Vzz_1e21_V_per_m2": 8.82, "asymmetry": 0.0, "Vzz_axis": "along c", "isotope": "191Ir", "quadrupole_coupling_size_MHz": 174, "highest_NQR_line_MHz": 87.1}, "O1": {"Vzz_1e21_V_per_m2": 1.51, "asymmetry": 0.86, "isotope": "17O", "quadrupole_coupling_size_MHz": 0.935, "highest_NQR_line_MHz": 0.253}, "O2": {"Vzz_1e21_V_per_m2": 7.25, "asymmetry": 0.15, "isotope": "17O", "quadrupole_coupling_size_MHz": 4.49, "highest_NQR_line_MHz": 1.34}}}, "structure": {"cell": {"a": 9.592, "c": 9.156}, "sites": [["Yb", "18f", 0.0433, 0.2553, 0.6464], ["Ir", "3a", 0, 0, 0], ["O", "18f", 0.0322, 0.2231, 0.4], ["O", "18f", 0.0417, 0.1898, 0.8887]], "relaxed_in": "r²SCAN", "starting_structure": "a guess, made by putting other elements into another crystal's structure, and relaxing or resizing it with learned potentials"}, "ground_state": {"method": "r²SCAN", "program": "dft", "energy_above_hull_meV_per_atom": 0, "magnetic_order": "ferromagnetic"}, "notes_on_the_results": {"notes": ["In 10²¹ V/m², Vzz comes out as −12.2 (asymmetry 0.47) at Yb. That isn't given as a value, since the f shell may be partly filled, and this calculation can't be relied on for which of its orbitals are filled.", "By Löwdin's projections in the DFT code, Ir's d orbitals hold 6.54 electrons, and dxy + dx²−y² − (dxz + dyz)/2 − dz² is −0.09, with z along the axis of Vzz. These counts move charge from anions to cations, so they compare only between sites with like neighbours, and to about 0.03 electron. A positive imbalance makes Vzz more positive, but uneven p orbitals, which aren't counted, often outweigh it.", "The gradient at Ir is less sure than the known error says.", "Where the asymmetry is near 1, Vzz's sign and axis say little."]}, "run_times": {"this_property": ["r²SCAN single point with electric field gradients (19 atoms, 192 k-points, spin-polarised): 1.9 min on 4 vCPUs (Intel Xeon).", "r²SCAN single point (19 atoms, 192 k-points, spin-polarised): 49 s on 16 vCPUs (AMD EPYC).", "Together these used 20 vCPU-minutes."]}}